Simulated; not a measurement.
{"fragment": "CH3CH2I", "formula": "C2H5I", "covered_by": "(MeCp)*, 3 in the cell, or 1.9 a nm²", "abbreviations": {"MeCp": "methylcyclopentadienyl, C6H7"}, "face": "Rh(111)", "about": "Part of a network of reactions for the thermal atomic layer deposition of Rh on itself. The slab was cut from the crystal at rev-vdW-DF2's lattice (a = 3.811 Å), and is 6.6 Å thick, with its lowest 50% of atoms held. In rev-vdW-DF2's tests of this slab with Cl, CO and an adatom, a finer k-mesh than the energies' moved an energy of adsorption by up to 0.01 eV (0.6%), a wider cell (where the site was the same) by 0.04 eV (2.1%), and more held layers by 0.06 eV (3.0%), where the percentages are of those energies' mean size. The clean slab has no moment in rev-vdW-DF2, but r²SCAN+rVV10 has a magnetic state that is 3 meV an atom lower, which isn't used.", "method": "Plane-wave PAW DFT in our DFT code. rev-vdW-DF2 made the structures and vibrations, from starts that learned potentials proposed, and r²SCAN+rVV10, optB88-vdW and RPBE are single points on those structures. optB88-vdW is close kin to rev-vdW-DF2, so their agreement shows little. RPBE has no dispersion, so it binds large fragments too weakly, to the slab and to each other. A star marks what is adsorbed. Energies are electronic, with no zero-point energy unless they say so. PET-MAD ran with D3 dispersion. The slab is Rh100, with its lowest 50 atoms held, in a cell of 1.57 nm² by 25 Å, with a dipole correction. Its k-mesh is 2×2 shifted for structures and 3×3 for energies, which are extrapolated from a Gaussian smearing of 0.2 eV. Each energy had a search for lower electronic states. rev-vdW-DF2's also tested for a magnet, and the other methods have spin only where it found one. In a bond or a structure the slab's atoms are marked (s) and the layer's (l), and z is from the slab's highest atom under the layer alone. Atoms count as bonded within 1.22 times the sum of their covalent radii plus 0.1 Å, and hollows of different stacking aren't told apart. Wavenumbers are with the slab held still, so by the reduced mass the stretch of a bond to one of its atoms is too low, by up to about half where that atom is much the lighter. The layer is held still too, so the stretch of a heavy atom's bond to one of its light atoms can be several times too low. The layer's copies are spectators, and whatever the equation names is added to them. Every structure has that same count, which stay whole on the slab but are arranged anew, and its energy is taken against the layer alone, as its own search arranged it, which needn't be the lowest way. What is added can squeeze the spectators into the rest of a small cell, which can cost more than on a wide face at this coverage. Only a metal atom that is added, bare or in a complex, may bond to spectators, and not if one of its ligands is their like. Any other bond to one counts as another species, and so as another step. Whether such a layer would form, or last at a process's temperature, isn't tested here.", "the_layer_alone_in_rev-vdW-DF2": {"copies_by_their_bonds": {"C to 1 Rh (×5)": 3}}, "known_errors": ["Against 9 binding energies of H, O and small molecules on Ru, Rh and Ir, derived from measurements, the mean absolute error was 0.33 eV (29% of the mean size) in rev-vdW-DF2, 0.49 (43%) in r²SCAN+rVV10, 0.33 (29%) in optB88-vdW and 0.29 (25%) in RPBE. In rev-vdW-DF2, all of them were too strong. RPBE's error is mostly that of NH₃ and two alkanes, which it binds too weakly or not at all. In rev-vdW-DF2, 7 differences between them of over 0.2 eV (0.61 on average) were 25% off, and 100% had the right sign. So rev-vdW-DF2 missed our pass mark (0.2 eV and 25%, with differences under 50% off and 85% right in sign). Trends between faces are barely tested. No measured case had a halogen, a precursor or a large ligand, or was on Mo or a compound.", "That check is of clean faces. Among spectators only two values were checked, water's binding among O on Ru and CO's barrier to burning among O on Rh (with 0.44 of a layer, against the measured 0.5), and the mean absolute error was 0.18 eV (20% of the mean size) in rev-vdW-DF2, 0.33 (37%) in r²SCAN+rVV10, 0.18 (21%) in optB88-vdW and 0.27 (30%) in RPBE. These are too few for a pass.", "A lower arrangement may exist. A fragment that is no step's reactant has seldom had such a start.", "Of 161 random states and tops on covered faces, a search twice as long from another seed found one lower by over 0.1 eV for 29 (18%), by 1.12 eV at most, and only a higher one for 25. It found one for 1 of the 2 that had none.", "In 14 random cases with no spin in the narrower cells, VASP's r²SCAN+rVV10 gave the saddles' heights over their two ends within 0.008 eV of this program's on average (1.0% of their mean size), and 0.04 eV at worst."], "search": "The learned potential PET-MAD relaxed 73 starts, and then 32 changes to the lowest. Another learned potential relaxed the lowest again. DFT relaxed 4 of the proposed structures.", "reaction": "CH3CH2I(g) → CH3CH2I*", "its_energy_eV": {"covered": {"rev-vdW-DF2": -1.15, "r²SCAN+rVV10": -1.35, "optB88-vdW": -1.18, "RPBE": 0.14, "range": "1.49 eV, 156% of their mean size (0.20 eV without RPBE)", "signs": "differ, but only by RPBE's"}, "clean": {"rev-vdW-DF2": -1.34, "r²SCAN+rVV10": -1.57, "optB88-vdW": -1.32, "RPBE": -0.32}}, "rise_from_the_clean_face_eV": {"rev-vdW-DF2": 0.19, "r²SCAN+rVV10": 0.21, "optB88-vdW": 0.14, "RPBE": 0.45, "range": "0.31 eV, 125% of their mean size (0.07 eV without RPBE)", "signs": "agree"}, "in_rev-vdW-DF2": {"bonded": "I to 3 Rh", "bonded_on_the_clean_face": "I to 3 Rh", "bonds_to_the_slab_Å": {"I8–Rh(s)": [2.67, 2.68, 3.1]}, "own_bonds_Å": {"C1–H2": 1.1, "C1–H3": 1.1, "C1–H4": 1.11, "C1–C5": 1.5, "C5–H6": 1.1, "C5–H7": 1.1, "C5–I8": 2.29}, "bader_charge_e": 0.13, "bader_charges_e": {"C1": 0.02, "H2": -0.01, "H3": 0.01, "H4": 0.02, "C5": -0.14, "H6": 0.02, "H7": 0.05, "I8": 0.15}, "work_function_eV": {"the_layer_alone": 3.85, "with_it": 3.62}, "wavenumbers_cm-1": "29 41 61 81 97 109 216 242 362 697 891 923 1021 1114 1194 1346 1397 1417 1419 2859 2931 2940 2987 3034", "to_the_nearest_spectators_Å": ["I8–H(l) 3.29", "I8–H(l) 3.41", "I8–H(l) 3.49"], "structure_Å": "C1 0.00 0.00 3.39; H2 0.88 0.09 4.05; H3 -0.82 0.59 3.85; H4 0.23 0.46 2.41; C5 -0.44 -1.43 3.22; H6 -0.58 -1.99 4.15; H7 -1.29 -1.55 2.53; I8 1.17 -2.62 2.12; Rh(s) 0.21 -3.64 -0.16; Rh(s) 2.94 -3.63 -0.21; Rh(s) 1.57 -1.28 -0.16; H(l) 4.45 -2.61 2.43; H(l) 3.16 -5.37 2.44; H(l) -1.52 -4.82 2.48"}, "notes": ["Some of the clean face's values are from a cell of another width."], "run_times": ["a search for a fragment's layers with the learned potential PET-MAD (191 atoms): 3,828 s on 16 vCPUs (AMD EPYC).", "anneals by molecular dynamics, and relaxations with a learned potential, and not DFT (139 atoms): 109 s on one shared H100.", "relaxations with a learned potential, and not DFT, 2 runs (139 to 147 atoms): 2 s each on one shared H100.", "rev-vdW-DF2 relaxation of a slab in our DFT code, 8 runs (139 to 147 atoms): 243 to 433 s each on 16 vCPUs (AMD EPYC, Intel Xeon).", "a run of our DFT code that needed more memory (139 atoms): 1,418 s on 16 vCPUs (AMD EPYC).", "rev-vdW-DF2 single point on a slab in our DFT code, with a search for lower electronic states (139 atoms): 635 s on 32 vCPUs (AMD EPYC).", "a search for a fragment's poses with the learned potential PET-MAD (108 atoms): 525 s on 16 vCPUs (Intel Xeon).", "a search for a fragment's poses among spectators with the learned potential PET-MAD (147 atoms): 664 s on 16 vCPUs (Intel Xeon).", "rev-vdW-DF2 single point on a slab in our DFT code, with a search for lower electronic states, 4 runs (139 to 147 atoms): 92 to 1,276 s each on 16 vCPUs (AMD EPYC, Intel Xeon).", "r²SCAN+rVV10 single point on a slab in our DFT code, with a search for lower electronic states, 2 runs (139 to 147 atoms): 623 to 1,041 s each on 16 vCPUs (Intel Xeon).", "optB88-vdW single point on a slab in our DFT code, with a search for lower electronic states, 2 runs (139 to 147 atoms): 118 to 456 s each on 16 vCPUs (AMD EPYC, Intel Xeon).", "RPBE single point on a slab in our DFT code, with a search for lower electronic states, 2 runs (139 to 147 atoms): 99 to 117 s each on 16 vCPUs (AMD EPYC).", "rev-vdW-DF2 force constants of an adsorbate by finite differences in our DFT code, 2 runs (147 atoms): 959 to 1,205 s each on 16 vCPUs (AMD EPYC, Intel Xeon)."]}